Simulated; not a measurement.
{"formula": "Nb3Ge", "space_group": "Pm-3n", "property": "sound speeds, the Debye temperature, and rough estimates of the thermal conductivity", "method": {"name": "Christoffel's equation for sound, starting from the crystal as relaxed in MS2", "program": "VASP 6.6.1", "run_in": "MS2", "by_quantity": ["Debye temperature, longitudinal speed of sound, transverse speed of sound: MS2, from the elastic constants"], "in_general": "The elastic constants, from strained cells in the ground state's own method, give the speeds and the Debye temperature. Cahill's model gives the conductivity of a glass, and Slack's formula a rough one for the crystal, with no scattering calculated and the anharmonicity guessed from Poisson's ratio. In our test on 51 measured crystals, with r²SCAN's elastic constants, Slack's was typically off by a factor of 2.6, either way. The ground state's own program gives the stresses. Our own scripts fit the elastic constants to them, and apply the published formulas."}, "structure": {"cell": {"a": 5.12}, "sites": [["Nb", "6c", 0.25, 0, 0.5], ["Ge", "2a", 0, 0, 0]], "relaxed_in": "MS2", "starting_structure": "a calculated one from the Materials Project"}, "values": {"longitudinal_sound_speed_of_a_polycrystal_in_km/s": 5.63, "shear_sound_speed_of_a_polycrystal_in_km/s": 2.75, "Debye_mean_of_the_sound_speeds_in_km/s": 3.08, "highest_sound_speed_in_any_direction_in_km/s": 5.66, "lowest_sound_speed_in_any_direction_in_km/s": 2.72, "acoustic_impedance_of_a_polycrystal_in_MRayl": 48.9, "Debye_temperature_from_the_elastic_constants_in_K": 359, "least_lattice_thermal_conductivity_at_300_K_by_Cahill's_model_in_W/(m_K)": 0.84, "lattice_thermal_conductivity_at_300_K_by_Slack's_formula_in_W/(m_K)": null}, "notes_on_the_results": {"notes": ["Sound, from the elastic constants by VASP's MS2: in a polycrystal 5.63 km/s lengthwise and 2.75 in shear, from a bulk modulus of 188 GPa, a shear modulus of 65.6 GPa and a density of 8.70 g/cm³. Its acoustic impedance is 48.9 MRayl.", "The three waves' speeds in km/s are 5.66, 2.72 and 2.72 along a. Over all directions they range from 2.72 to 5.66.", "Debye temperature: 359 K, from a mean speed of 3.08 km/s, which is over the single crystal's directions and weights the slowest waves most.", "Cahill's model gives 0.84 W/(m K) at 300 K for the conductivity that its lattice would have as a glass, which is roughly the least that it could have.", "In MS2 it is a metal, whose electrons carry and scatter heat, so Slack's estimate is left out."]}, "run_times": {"this_calculation": ["The learned potential PET-OMat, finite-difference Hessian to precondition DFT's relaxation, 2 runs (8 atoms): 11 s each on 4 vCPUs (AMD EPYC).", "VASP, MS2 relaxation in a fixed cell for the elastic constants, 2 runs (8 atoms, 13×13×13 k-mesh): 26 min (6 steps) and 45 min (7 steps) on 32 vCPUs (AMD EPYC).", "Together these used 38 vCPU-hours."]}}